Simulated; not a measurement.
{"formula": "VCuSi", "space_group": "Pnma", "property": "plasma frequency and Fermi velocity", "method": {"name": "r²SCAN", "program": "The DFT code and BoltzTraP2 26.3.1", "known_error": "In our tests on 28 metals, its plasma frequencies missed the measured ones by 13% in the median and were mostly too high, most of all in the magnets Fe and FeSn, at 1.7 and 2.6 times the measured."}, "notes": ["BoltzTraP2 interpolated the bands from 10865 irreducible k-points. The sums over the Fermi surface are at 300 K, without spin–orbit coupling, averaged over magnetic domains. The plasma frequency is Drude's, unscreened. All electrons are taken to have one mean free path λ, which isn't calculated. Correlations that make electrons heavier are left out.", "These are the figures of the magnetic order that is given, and can change much with that order."], "caution": "Some of these results are doubtful; see the notes after them.", "values": {"plasma_frequency_eV": 1.3, "rms_fermi_velocity_1e5_m_per_s": 1.75, "resistivity_times_mean_free_path_1e-16_ohm_m2": 55.4, "lowest_plasma_frequency_eV": 1.21, "highest_plasma_frequency_eV": 1.36, "resistivity_times_mean_free_path_along_best_axis_1e-16_ohm_m2": 52.2, "resistivity_times_mean_free_path_along_worst_axis_1e-16_ohm_m2": 59.8}, "structure": {"cell": {"a": 6.076, "b": 3.512, "c": 7.126}, "sites": [["V", "4c", 0.0263, 0.25, 0.1611], ["Cu", "4c", 0.1435, 0.25, 0.559], ["Si", "4c", 0.2665, 0.25, 0.8626]], "relaxed_in": "r²SCAN", "starting_structure": "a calculated one from the Alexandria database"}, "ground_state": {"method": "r²SCAN", "program": "dft", "energy_above_hull_meV_per_atom": 59, "magnetic_order": "antiferromagnetic"}, "notes_on_the_results": {"notes": ["The plasma frequency is 1.36 eV along a, 1.34 along c and 1.21 along b, with a root mean square of 1.30. On their own k-mesh, these sums have 0.27 states per eV and atom at the Fermi level.", "The resistivity times λ is 52.2 × 10⁻¹⁶ Ω m² along a, 54.9 along c and 59.8 along b, with a harmonic mean of 55.4.", "In this method it has few carriers, whose number rests on a slight overlap of the bands, so these figures are only rough.", "The remaining notes are on the crystal's structure and ground state.", "Only some starts reach its moments, and DFT often gives such a metal moments that the real one lacks, so this one's may not be real.", "In its magnetic order, a distortion shifts atoms by up to 0.01 Å, which is averaged out in the structure that is given."]}, "run_times": {"this_property": ["r²SCAN single point with band energies, 59 runs (24 atoms, 288 k-points, spin-polarised): from 53 s (bands at 72 k-points) to 3.1 min (bands at 329 k-points) on 16 vCPUs, summing to 2.3 h.", "BoltzTraP2, band interpolation and Boltzmann transport, 4 runs (24 atoms, 20 bands): from 4 s (189 irreducible k-points) to 14 s (1,360 irreducible k-points) on 4 vCPUs (AMD EPYC), summing to 28 s.", "BoltzTraP2, band interpolation and Boltzmann transport, 2 runs (24 atoms, 20 bands): 41 s (3,842 irreducible k-points) and 6.0 min (10,865 irreducible k-points) on 32 vCPUs.", "Together these used 40 vCPU-hours."]}}